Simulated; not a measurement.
{"material": "A free film of polar orthorhombic (Pca2₁) Hf0.5Zr0.5O2 with (001) faces, 6 layers of cations thick, at its crystal's own lattice, with 1 × (F⁻ added on the polarisation's positive face and O replaced by F on its negative one) in the cell", "series": ["A free film of a compound in the phase polar orthorhombic (Pca2₁) with (001) faces, 6 layers of cations thick, at its crystal's own lattice, with 1 × (F⁻ added on the polarisation's positive face and O replaced by F on its negative one) in the cell. What changes is the compound.", "A free film of polar orthorhombic (Pca2₁) Hf0.5Zr0.5O2 with (001) faces, 6 layers of cations thick, at its crystal's own lattice. What changes is what cancels the polarisation's bound charge.", "A free film of polar orthorhombic (Pca2₁) Hf0.5Zr0.5O2 with (001) faces, at its crystal's own lattice, with 1 × (F⁻ added on the polarisation's positive face and O replaced by F on its negative one) in the cell. What changes is the thickness.", "A free film of polar orthorhombic (Pca2₁) Hf0.5Zr0.5O2 with (001) faces, 6 layers of cations thick, at its crystal's own lattice, with n × (F⁻ added on the polarisation's positive face and O replaced by F on its negative one) in the cell. What changes is the number n."], "method": "Plane-wave PAW DFT in VASP 6.6.1, with static nuclei and a 600 eV cutoff, on a neutral periodic film of Zr6Hf6O23F2 with 14 Å of vacuum and a dipole correction. It was cut from the crystal's r²SCAN+rVV10 structure (indexed on a cell of 5.249, 5.038 and 5.061 Å at 90.0°, 90.0° and 90.0°), with a face of 5.038 × 5.249 Å at 90.0°. Hf and Zr fill alternate planes, which cross the film. Energies are on a 2×2 k-mesh that is shifted off Γ. Levels are on a 2×2 one with Γ, which can miss a band's edge, and so are HSE06's energies, as differences from r²SCAN+rVV10's. One-shot HSE06 is HSE06's energy and levels on r²SCAN+rVV10's orbitals, without self-consistency. There is no vibrational energy, substrate or electrode. The learned potential PET-MAD, with an electrostatic term of ours, relaxed 768 arrangements of a face on 1 cut of the crystal, with the inside held, and then 24 whole films. It also relaxed 3 starts made from the forms that like films take at another thickness or strain, in a smaller cell or in a like compound, or from its own with Hf and Zr exchanged. With steps from PET-MAD, r²SCAN+rVV10 relaxed 2 structures, and this is the lowest that keeps the phase. The others ended +0.04 eV from it. No larger cell was searched, and no other phase unless this film or a like one fell into it. Every atom was free, with no symmetry. The other functionals' values are single points on that structure and on its crystal's. By our own marks, a film keeps its phase if at most a twentieth of its middle layers' bonds break, as few are new, and as vectors they lie within 0.35 Å of the crystal's on average. A bond that moves by over 1.2 Å counts as broken.", "known_errors": ["We have no measured energy for this sort of ending.", "The crystals' ionisation energies in HSE06, one-shot or self-consistent, against 9 from photoemission on oxides and GaN: 7% off on average (our mark is 10%), and 3 are too large in size; the changes between them are 71% off (mark 50%), and 24 of 27 go the right way. This missed our marks.", "A search with twice the effort, from another seed, found a lower form, by over 0.02 J/m², in 3 of 34 films with an ending or moved ions that keep their phase. The largest gain was 0.09 J/m², or 8% of their mean surface energy.", "The records give the forms so found, but a film with no such start may have missed as much.", "In PBEsol, Quantum ESPRESSO's energies for each area differ from VASP's by 1.1% on average, in 82 of our bare films.", "On average over the 306 of our bare Hf0.5Zr0.5O2 films that had both, one-shot HSE06 differs from self-consistent HSE06 by 0.2% in the energy for each area, +0.05 eV (+0.6%) in the ionisation energy and +0.13 eV (+2.4%) in the gap."], "doubts": ["Some of these results are doubtful; see the notes after them."], "thickness_at_the_crystal's_density_nm": 1.52, "r²SCAN+rVV10_phase": "Of the 42 bonds that its middle has as cut, it has broken 0, and it has made 0 new. As vectors they lie 0.07 Å from the crystal's. The coordination there is 6.8. So it keeps its phase.", "energies": {"about": "The film's energy over that of its crystal and the gases, for the area of its two faces, so it's their mean. The cell takes up 2 HF and gives off 1 H2O, as free molecules at 0 K.", "surface_energy_J_per_m2": {"r²SCAN+rVV10": 1.27, "r²SCAN": 1.058, "PBEsol": 1.028, "LDA": 1.169, "one-shot HSE06": 1.0, "HSE06": 0.998, "spread_as_percent_of_the_main_value": 21}, "the_compound's_usual_phase": "monoclinic (P2₁/c)", "the_film's_energy_over_that_phase's_crystal_and_the_gases_meV_per_cation": {"r²SCAN+rVV10": 388.6, "r²SCAN": 346.3, "PBEsol": 338.6, "LDA": 365.5, "one-shot HSE06": 341.7, "HSE06": 341.5}, "its_own_crystal's_part_of_that_meV_per_cation": {"r²SCAN+rVV10": 39.3, "r²SCAN": 55.3, "PBEsol": 55.8, "LDA": 43.9, "one-shot HSE06": 66.7, "HSE06": 67.1}, "energy_of_the_change_from_the_bare_film_eV": {"for": "each pair of charges", "r²SCAN+rVV10": -1.682, "r²SCAN": -1.372, "PBEsol": -1.275, "LDA": -1.855, "one-shot HSE06": -1.031, "HSE06": -1.028, "methods_agree_on_the_sign": "yes"}}, "r²SCAN+rVV10_stress": {"about": "The film's stress beyond its crystal's, as the mean of its two faces. It's positive where a face would shrink, and x is along the cell's first axis.", "surface_stress_N_per_m": {"xx": 1.8, "yy": -0.47, "xy": 2.15}}, "r²SCAN+rVV10_polarisation": {"the_crystal's_bound_charge_by_formal_charges": "0.91 e on each face of the cell (55 μC/cm²), positive on the bottom", "opposite_charge_of_the_moved_ions_e": 1, "cations'_mean_shift_against_the_anions_along_x_y_and_the_normal_A": {"in_the_crystal": [0.0, 0.0, -0.289], "in_the_film's_middle": [0.001, -0.002, -0.32]}, "about_that_shift": "The film's is the crystal's, plus the mean change in each middle cation's offset from the centre of the 8 anions that are its nearest in the unstrained crystal.", "that_shift_in_the_middle_along_the_crystal's_as_percent_of_it": 111}, "levels_eV": {"the_top's_vacuum_over_the_bottom's": {"r²SCAN+rVV10": 0.94, "r²SCAN": 0.94, "PBEsol": 0.88, "LDA": 0.9, "HSE06": 0.89}, "about_the_edges": "Against the vacuum beside each face. The film's own edges are its last filled and first empty levels, wherever in the film they lie. The crystal's edges are those of the bulk, placed by the mean potential at the middle layers' cations, so they leave out surface states and confinement.", "the_film's_own_edges": {"r²SCAN+rVV10": {"top": {"ionisation_energy": 7.34, "electron_affinity": 3.62}, "bottom": {"ionisation_energy": 6.41, "electron_affinity": 2.69}, "gap": 3.72}, "one-shot HSE06": {"top": {"ionisation_energy": 8.11, "electron_affinity": 3.14}, "bottom": {"ionisation_energy": 7.19, "electron_affinity": 2.22}, "gap": 4.97}, "HSE06": {"top": {"ionisation_energy": 8.1, "electron_affinity": 3.17}, "bottom": {"ionisation_energy": 7.21, "electron_affinity": 2.28}, "gap": 4.93}}, "the_crystal's_edges": {"r²SCAN+rVV10": {"top": {"ionisation_energy": 7.7, "electron_affinity": 3.11}, "bottom": {"ionisation_energy": 6.77, "electron_affinity": 2.19}, "gap": 4.58}, "one-shot HSE06": {"top": {"ionisation_energy": 8.45, "electron_affinity": 2.62}, "bottom": {"ionisation_energy": 7.52, "electron_affinity": 1.69}, "gap": 5.83}, "HSE06": {"top": {"ionisation_energy": 8.41, "electron_affinity": 2.68}, "bottom": {"ionisation_energy": 7.52, "electron_affinity": 1.79}, "gap": 5.73}}}, "r²SCAN+rVV10_structure": {"about": "Coordinations are Hoppe's effective ones, with their weighted bond lengths. An anion's charge is Bader's, with its hydrogens'. A face's anions are those down to 1.2 Å under its outer layer of cations.", "space_group_within_0.05_A": "P1", "its_cut_leaves_two_like_faces": false, "the_crystal": {"coordination": 6.8, "bond_A": 2.139, "bader_charge_e": 2.67, "anions": ["4 O on 3 cations at 2.11 Å, -1.33 e", "4 O on 4 cations at 2.18 Å, -1.34 e"]}, "layers_of_cations_from_the_top": {"coordination": [5.8, 6.7, 6.8, 6.8, 6.9, 5.3], "bond_A": [2.095, 2.141, 2.141, 2.141, 2.146, 2.058], "bader_charge_e": [2.64, 2.67, 2.67, 2.67, 2.67, 2.64]}, "spacings_between_them_A": [2.505, 2.542, 2.514, 2.512, 2.392], "their_changes_from_the_crystal's_percent": [-1.0, 0.5, -0.7, -0.7, -5.5], "each_face's_anions_and_any_foreign_ones_inside": {"top": ["1 F on 2 cations at 2.14 Å, -0.77 e", "1 O on 2 cations at 1.98 Å, -1.20 e", "2 O on 3 cations at 2.17 Å, -1.35 e"], "bottom": ["1 F on 2 cations at 2.28 Å, -0.78 e", "2 O on 2 cations at 1.98 Å, -1.27 e", "2 O on 4 cations at 2.19 Å, -1.35 e"]}, "cell_A": [[5.038, 0.0, 0.0], [-0.002, 5.249, 0.0], [0.0, 0.0, 29.1]], "fractional_positions": {"F": "0.4833 0.2823 0.7591; 0.4271 0.2003 0.2409", "O": "0.5082 0.7875 0.7557; 0.9247 0.3723 0.6984; 0.0569 0.8692 0.6943; 0.4530 0.2412 0.6733; 0.5364 0.7486 0.6704; 0.0796 0.6354 0.6074; 0.9258 0.1336 0.6070; 0.4612 0.2686 0.5869; 0.5428 0.7721 0.5857; 0.9232 0.3776 0.5215; 0.0777 0.8807 0.5208; 0.4600 0.2406 0.4997; 0.5458 0.7461 0.4988; 0.0919 0.6266 0.4374; 0.9236 0.1286 0.4345; 0.4599 0.2631 0.4133; 0.5485 0.7689 0.4110; 0.0884 0.8900 0.3549; 0.8981 0.4037 0.3542; 0.4360 0.2530 0.3276; 0.5367 0.7515 0.3211; 0.8756 0.1079 0.2822; 0.0794 0.6320 0.2681", "Zr": "0.2936 0.5541 0.7165; 0.7459 0.4694 0.6308; 0.2723 0.5389 0.5422; 0.7391 0.4706 0.4561; 0.2700 0.5393 0.3710; 0.7494 0.4573 0.2870", "Hf": "0.7028 0.0258 0.7153; 0.2660 0.9747 0.6288; 0.7312 0.0380 0.5427; 0.2701 0.9729 0.4561; 0.7264 0.0430 0.3685; 0.2343 0.9731 0.2881"}}, "notes_on_the_results": {"doubts": ["The bare film leaves this phase, so the energy of the change from it includes that, and is only rough. "]}, "run_times": ["a crystal's r²SCAN+rVV10 relaxation in VASP, with steps from PET-MAD, 2 runs (12 atoms): 219 to 255 s each on 16 vCPUs (AMD EPYC).", "a search of the faces with the learned potential PET-MAD, 5 runs (36 to 37 atoms): 121 to 459 s each on 16 vCPUs (AMD EPYC, Intel Xeon).", "a film's r²SCAN+rVV10 relaxation in VASP, with steps from PET-MAD, 12 runs (36 to 37 atoms): 588 to 4,136 s each on 16 vCPUs (AMD EPYC, Intel Xeon).", "relaxations with the learned potential PET-MAD, 5 runs (36 to 37 atoms): 21 to 91 s each on 8 vCPUs (AMD EPYC, Intel Xeon).", "a film's single points in VASP, in r²SCAN+rVV10, r²SCAN, PBEsol and the LDA, with Bader's charges by critic2, 2 runs (36 to 37 atoms): 469 to 500 s each on 16 vCPUs (AMD EPYC, Intel Xeon).", "a film's one-shot HSE06 single point in VASP, after one in r²SCAN+rVV10, 2 runs (36 to 37 atoms): 350 to 390 s each on 16 vCPUs (AMD EPYC, Intel Xeon).", "a film's HSE06 single point in VASP, after one in r²SCAN+rVV10, 2 runs (36 to 37 atoms): 2,094 to 2,273 s each on 32 vCPUs (AMD EPYC).", "a crystal's single points in VASP, in r²SCAN+rVV10, r²SCAN, PBEsol and the LDA, with Bader's charges by critic2 (12 atoms): 192 s on 8 vCPUs (AMD EPYC).", "a crystal's one-shot HSE06 single point in VASP, after one in r²SCAN+rVV10, 3 runs (12 atoms): 125 to 210 s each on 8 vCPUs (AMD EPYC).", "a crystal's HSE06 single point in VASP, after one in r²SCAN+rVV10 (12 atoms): 576 s on 16 vCPUs (Intel Xeon).", "a crystal's single points in VASP, in r²SCAN+rVV10, r²SCAN, PBEsol and the LDA, with Bader's charges by critic2, 2 runs (12 atoms): 215 to 322 s each on 16 vCPUs (AMD EPYC).", "a crystal's HSE06 single point in VASP, after one in r²SCAN+rVV10, 2 runs (12 atoms): 929 to 1,308 s each on 32 vCPUs (AMD EPYC).", "a molecule's r²SCAN+rVV10 relaxation in VASP, and its single points in the other functionals, 2 runs (2 to 3 atoms): 457 to 496 s each on 16 vCPUs (AMD EPYC)."]}